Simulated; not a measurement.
{"formula": "PbAt2", "space_group": "R-3m", "property": "refractive index and optical absorption", "method": {"name": "r²SCAN+rVV10 by independent particles, moved to HSE06's gap, without excitons, local fields, phonons or spin–orbit coupling", "program": "dft", "known_error": "In our test on PbTe, whose gap spin–orbit coupling nearly closes, this method falsely made it a solar cell of 28% efficiency."}, "notes": ["Local fields would lower the index and the absorption most for light polarised perpendicular to its layers. In our tests on four layered semiconductors, that index less the one within the layers was 0.2 to 0.6 too high, so a large birefringence may be half the real one, and a small one many times too small or of the wrong sign. If p, d or f levels of Pb and At form a band edge, spin–orbit coupling mixes them, which can shrink the spread between polarisations.", "The onsets share the error of HSE06's gap. In our tests on ten halides of Tl or Pb, HSE06 without spin–orbit coupling missed the measured gap by 0.3 eV on average, either way.", "In our tests on five halides of Tl or Pb, HSE06's gap with the coupling was 0.4 to 1.0 eV narrower than the measured one.", "Coordinates of k are in the reciprocal axes of the conventional cell.", "The remaining notes are on the crystal's structure and ground state.", "Nearly all the compounds of At from which the hull is built are copies of like elements' compounds, so a missing competing phase is likelier than usual.", "Spin–orbit coupling, left out unless a result names it, is strong in At. In our r²SCAN tests it raised four astatides' formation energies by 0.2 eV per At atom, lowered KAtF₄'s by as much, and narrowed the astatides' gaps by up to 0.9 eV.", "The ground state's two gaps alone don't show whether spin–orbit coupling has inverted the bands.", "Without spin–orbit coupling, the gap in r²SCAN+rVV10 of a compound of Pb, Bi or Po can be far wider than the real one, as it is in PbTe and Bi₂Te₃.", "With spin–orbit coupling a gap in r²SCAN+rVV10 is usually too narrow, unless the bands are inverted, so it needn't be nearer the real one than the gap without."], "caution": "Some of these results are doubtful; see the notes after them.", "values": {"refractive_index_at_long_wavelengths": 2.72, "electronic_permittivity": 7.39, "refractive_index_at_589_nm": 3.08, "refractive_index_at_589_nm_by_polarisation": {"across c": 3.06, "along c": 3.11}, "birefringence_at_long_wavelengths": 0.013, "birefringence_at_589_nm": 0.053, "abbe_number": null, "onset_of_direct_absorption_at_1_per_μm_eV": 2.48, "onset_above_band_gap_eV": 0.37, "onset_of_direct_absorption_at_10_per_μm_eV": 2.97, "direct_absorption_at_589_nm_per_μm": 0, "efficiency_of_an_ideal_solar_cell_0.5_μm_thick_by_direct_absorption_percent": 13.4}, "structure": {"cell": {"a": 4.606, "c": 21.919}, "sites": [["Pb", "3a", 0, 0, 0], ["At", "6c", 0, 0, 0.2433]], "relaxed_in": "r²SCAN+rVV10", "starting_structure": "a guess, made by putting other elements into another crystal's structure, with its cell estimated from like compounds, by learned potentials and a fit to DFT's volumes"}, "ground_state": {"method": "r²SCAN+rVV10", "program": "dft", "energy_above_hull_meV_per_atom": 0, "magnetic_order": "none"}, "notes_on_the_results": {"notes": ["Spin–orbit coupling takes much of HSE06's gap, so this spectrum, which lacks it, may be far from the real one.", "Every transition is moved up by 0.25 eV, which makes the least direct gap 2.11 eV, as in HSE06. That is also its band gap.", "The transition across r²SCAN+rVV10's least direct gap, at the zone-boundary point k = (0, 0, 1.5), is allowed: its Kane energy 2|p|²/m is 1.40 eV, as a mean over polarisations (0.00 across c and 4.2 along c).", "Direct absorption that is under 1 per μm, but can still matter in a thick piece, begins at the least direct gap of 2.11 eV.", "Some polarisation reaches 1 per μm at 2.18 eV, and at 2.70 eV all of them do, a spread of 0.53 eV. By axis, it is first reached at 2.70 eV across c and 2.18 eV along c.", "Up to 9 eV, the mean ε₂, smoothed by 0.1 eV, has peaks of 20 at 4.0 eV, 2.5 at 6.8 eV and 4.0 at 8.1 eV.", "The mean index rises by 0.3510 from 656 to 486 nm, for an Abbe number of 5.9, which doesn't count, since the crystal absorbs at or near those wavelengths.", "Sunlight (AM1.5G) offers 12.3 mA/cm² above the band gap of 2.11 eV, of which a film 500 nm thick on a mirror, with no reflection at its front, absorbs 8.1. With only the radiative loss of a perfect absorber with that gap, a film's efficiency would be 13.4%.", "Spin–orbit coupling, which is left out, narrows the least direct gap by 1.35 eV, and may move the onsets by as much. The absorption at 589 nm could then be much stronger. A solar cell's efficiency could be far from this one.", "Spin–orbit coupling may invert these bands, which would make this spectrum's edge false."]}, "run_times": {"this_property": ["HSE06 single point with band energies (3 atoms, 108 k-points, bands at 2 k-points): 21 s on 16 vCPUs (AMD EPYC).", "r²SCAN+rVV10 single point with independent-particle optics, 2 runs (3 atoms, 108 k-points): 6 s (1 k-point for the optics, 8 empty bands) and 42 s (23 empty bands, k·p interpolation between the k-points) on 4 vCPUs (AMD EPYC).", "Together these used 8.8 vCPU-minutes."]}}